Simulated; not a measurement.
{"formula": "C7H12Cl3NO4", "space_group": "P-1", "property": "spin–orbit splittings at the band edges", "method": {"name": "r²SCAN with spin–orbit coupling", "program": "dft", "known_error": "In our tests on 11 semiconductors with no atom heavier than tellurium, r²SCAN's split-off energies were typically 5% under the measured ones (in Carrier and Wei, arXiv:cond-mat/0403409), while its gaps are usually too narrow, and its spin splittings have had only one test against measurement (Sakano et al., arXiv:1205.3005)."}, "notes": ["The bands, and so the gap, were made self-consistent with spin–orbit coupling, with no atom moved.", "The crystal has an inversion, which with time reversal keeps every level twofold, so no band's spins are split.", "Coordinates of k are in the reciprocal axes of the conventional cell.", "The remaining notes are on the crystal's structure and ground state.", "In a crystal of molecules, the gap in r²SCAN+rVV10 was typically 35 to 45% narrower than by G₀W₀ in our tests."], "values": {"r²SCAN_gap_without_the_coupling_eV": 4.62, "r²SCAN_gap_with_the_coupling_eV": 4.62, "valence_top_at": "zone-boundary point k = (0.5, 0, 0)", "conduction_bottom_at": "zone-boundary point k = (0.5, 0, −0.5)", "valence_spin_splitting_meV": 0, "valence_spin_splitting_coefficient_α_eV_Å": 0, "conduction_spin_splitting_meV": 0, "conduction_spin_splitting_coefficient_α_eV_Å": 0}, "structure": {"cell": {"a": 7.154, "b": 8.281, "c": 10.054, "alpha": 108.04, "beta": 97.07, "gamma": 95.13}, "sites": [["C", "2i", 0.016, 0.2039, 0.3299], ["C", "2i", 0.0762, 0.7833, 0.539], ["C", "2i", 0.111, 0.042, 0.2849], ["C", "2i", 0.1274, 0.7828, 0.7928], ["C", "2i", 0.2664, 0.9456, 0.8619], ["C", "2i", 0.3127, 0.654, 0.1566], ["C", "2i", 0.4885, 0.6123, 0.2446], ["H", "2i", 0.0323, 0.2234, 0.5496], ["H", "2i", 0.0071, 0.9266, 0.256], ["H", "2i", 0.0504, 0.3723, 0.1298], ["H", "2i", 0.0601, 0.1625, 0.0574], ["H", "2i", 0.1242, 0.316, 0.356], ["H", "2i", 0.1322, 0.7544, 0.9903], ["H", "2i", 0.1475, 0.669, 0.5082], ["H", "2i", 0.186, 0.035, 0.1956], ["H", "2i", 0.1815, 0.8945, 0.5568], ["H", "2i", 0.2147, 0.0374, 0.3721], ["H", "2i", 0.2067, 0.6761, 0.7534], ["H", "2i", 0.4891, 0.0727, 0.8369], ["O", "2i", 0.1548, 0.5778, 0.1526], ["O", "2i", 0.2474, 0.0522, 0.9729], ["O", "2i", 0.3497, 0.7679, 0.1017], ["O", "2i", 0.4027, 0.9601, 0.7892], ["N", "2i", 0.0293, 0.7487, 0.9053], ["Cl", "2i", 0.302, 0.376, 0.8328], ["Cl", "2i", 0.4461, 0.4072, 0.263], ["Cl", "2i", 0.4774, 0.227, 0.5844]], "relaxed_in": "r²SCAN+rVV10", "starting_structure": "a measured one from the Crystallography Open Database"}, "ground_state": {"method": "r²SCAN+rVV10", "program": "dft", "energy_above_hull_meV_per_atom": 210, "magnetic_order": "none"}, "notes_on_the_results": {"notes": ["Without the coupling, neither edge is a threefold level that lies clear of the other bands, so no split-off energy is given.", "The remaining notes are on the crystal's structure and ground state.", "Its volume ends 6% smaller than in the measured structure from which it began. The calculation leaves out thermal and zero-point expansion."]}, "run_times": {"this_property": ["r²SCAN single point, 2 runs (54 atoms): 17 s (24 k-points) and 29 s (96 k-points) on 16 vCPUs.", "r²SCAN single point with band energies, 3 runs (54 atoms, 24 k-points): from 12 s (bands at 46 k-points) to 41 s (bands at 85 k-points) on 16 vCPUs, summing to 76 s.", "r²SCAN+SOC single point with band energies (54 atoms, 24 k-points, with a search for the band edges over many further k-points): 43 s on 16 vCPUs (AMD EPYC).", "Together these used 44 vCPU-minutes."]}}